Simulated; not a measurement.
{"formula": "ZrRh", "space_group": "Pnma", "property": "phonon-limited electrical resistivity", "method": {"name": "Harmonic phonons and their coupling to the electrons by linear response in r²SCAN, without spin–orbit coupling, and then the Boltzmann equation, whose result our own script scales to the converged plasma energy", "program": "dft", "known_error": "In our tests it gave 0.35 to 1.6 times the measured resistivities of 37 compounds, and typically 0.85 times."}, "notes": ["The mesh of phonons stands for a supercell 12 Å wide. The electrons' smearing of 0.4 eV, with which the phonons were calculated, can hide a weak charge-density wave. For the sums over the Fermi surface, the phonons and their coupling were interpolated onto a much denser mesh.", "The resistivity that is given without an axis is the inverse of the conductivity's mean over directions, the mean free path is a mean too, and the plasma energy a root mean square.", "In our tests on 20 superconductors, λ in r²SCAN was typically 1.5 times the value inferred from experiment."], "caution": "Some of these results are doubtful; see the notes after them.", "structure": {"cell": {"a": 6.147, "b": 4.475, "c": 5.261}, "sites": [["Zr", "4c", 0.1764, 0.25, 0.1409], ["Rh", "4c", 0.0467, 0.25, 0.67]], "relaxed_in": "r²SCAN", "starting_structure": "a calculated one from the Materials Project"}, "values": {"resistivity_300K_microohm_cm": 32, "resistivity_by_axis_300K_microohm_cm": {"a": 30, "b": 28, "c": 41}, "resistivity_rise_300K_percent_per_K": 0.35, "resistivity_77K_microohm_cm": 5.6, "resistivity_of_8nm_wire_along_best_of_three_axes_300K_microohm_cm": 50, "current_weighted_mean_free_path_300K_nm": 7.7, "drude_lifetime_300K_fs": 16, "electronic_thermal_conductivity_by_wiedemann_franz_300K_W_per_m_K": 23, "plasma_energy_eV": 3.1, "plasma_energy_by_axis_eV": {"a": 3.2, "b": 3.4, "c": 2.8}, "root_mean_square_fermi_speed_1e6_m_per_s": 0.43, "states_of_both_spins_at_fermi_level_per_eV_per_atom": 0.37, "electron_phonon_coupling_lambda": 0.27, "transport_electron_phonon_coupling": 0.26, "phonon_energy_below_which_half_of_the_transport_coupling_lies_meV": 15, "phonon_energy_below_which_half_of_the_resistivity_at_77K_lies_meV": 12}, "ground_state": {"method": "r²SCAN", "program": "dft", "energy_above_hull_meV_per_atom": 0, "magnetic_order": "none"}, "notes_on_the_results": {"notes": ["The density of states is averaged over much less than 0.1 eV, and a mean over that range differs from it.", "In μΩ cm, the resistivity is 1207 times the transport coupling, λ_tr, over the square of the plasma energy in eV, times 0.97 for how fully 300 K excites the phonons, and times 1.02 for the rest: the current favours the states that scatter least, and the bands change within kT of the Fermi level. The rise with temperature and the value at 77 K are by Ziman's formula, which at 77 K lay 10 to 80% above the full Boltzmann equation in our tests.", "The wire is a square one along b, the best of three directions at right angles, whose walls scatter every electron diffusely. Wires in other directions may differ: in our two tests on cubic metals, they gave up to 7% more in NiAl, and about twice as much in ReO₃.", "The mean free path isn't scaled to the converged plasma energy, and its convergence with the mesh for the Fermi surface wasn't checked. With an eighth of the points on the mesh for the Fermi surface, the resistivity comes out within 1%, and the wire's differs by 4%. The full mesh's density of states is within 3% of the converged one. The phonons' own mesh wasn't refined. At q = (0, 0.5, 0), q = (0, 0.5, 0.5), q = (0.5, 0, 0), q = (0.5, 0, 0.5), q = (0.5, 0.5, 0) and q = (0.5, 0.5, 0.5) in the reciprocal axes of the cell that is given, where a distortion would double the primitive cell, the phonons are merely interpolated, so an instability there could be missed."]}, "run_times": {"this_property": ["r²SCAN single point, 2 runs (8 atoms): 6 s (72 k-points) and 18 s (588 k-points) on 4 vCPUs (AMD EPYC).", "r²SCAN relaxation (8 atoms, 240 k-points, 2 steps): 6 s on 16 vCPUs (AMD EPYC).", "r²SCAN DFPT electron–phonon coupling with its ground state, Boltzmann resistivity and Eliashberg equations (8 atoms, 324 k-points, 12-point q-mesh, 6,144-point fine k- and q-mesh): 28 min on 60 vCPUs (AMD EPYC).", "Together these used 28 vCPU-hours."]}}